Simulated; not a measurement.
{"formula": "Sr3In2Ga4", "space_group": "C2/m", "property": "relaxed structure and formation energy", "method": {"name": "r²SCAN", "program": "dft", "known_error": "On alloys and other crystals with few anions or none in our tests, it missed measured formation enthalpies by 0.05 eV per atom and volumes by 1.5% on average. Its competing phases and elements may have used any of our builds. Put on one zero, their energies agreed within 0.13 meV per atom in nine of ten, but about one magnetic run in fifty ended in another state."}, "notes": ["A learned potential took the relaxation's first steps, and DFT finished it. No distortion of lower symmetry was looked for, except any that an order of spins or orbitals brings, so the crystal may be unstable against one.", "The hull is built from a list of measured and predicted phases of these elements, in the same method. Most of those were relaxed by a learned potential and then loosely by DFT, which in a few left the potential's cell as it was.", "The states at the Fermi level are averaged over about 0.1 eV.", "A label such as Sr1 counts that element's sites, in the structure's order.", "The formation energy is relative to fcc Sr (ferromagnetic in r²SCAN, unlike the real metal; the moments lower that metal by about 8 meV per Sr atom), tetragonal In and α-Ga.", "Our list of phases has no other structure of this formula, so none was compared."], "values": {"formation_energy_eV_per_atom": -0.558, "energy_above_hull_meV_per_atom": 51, "cohesive_energy_eV_per_atom": 2.95, "band_gap_eV": 0.0, "states_at_fermi_level_per_eV_per_atom": 0.42, "unenhanced_sommerfeld_coefficient_mJ_per_K2_per_mol_of_atoms": 0.99, "density_g_per_cm3": 5.07, "volume_Å3_per_atom": 28.08, "magnetic_order": "none", "dimensions_of_bonding": 3, "is_polar": false, "nearest_neighbours_Å": {"Ga–Ga": 2.44, "In–Ga": 2.64, "Sr–Ga": 3.45}, "neighbours": {"Sr1": "8 Ga (2 at 3.50, 4 at 3.56 and 2 at 3.62 Å) and 4 In at 3.54 Å", "Sr2": "8 Ga at 3.45 to 3.62 Å and 4 In (2 at 3.53, 1 at 3.55 and 1 at 3.58 Å)", "In": "3 Ga (2 at 2.64 and 1 at 2.66 Å) and 6 Sr at 3.53 to 3.58 Å", "Ga1": "1 Ga at 2.44 Å, 2 In at 2.64 Å and 6 Sr (4 at 3.51 and 2 at 3.62 Å)", "Ga2": "2 Ga at 2.51 Å, 1 In at 2.66 Å and 6 Sr (1 at 3.45, 1 at 3.50 and 4 at 3.56 Å)"}, "lowest_mixture_of_other_formulas": [{"formula": "SrGa2", "space_group": "P6/mmm", "share_of_atoms": 0.667, "formation_energy_eV_per_atom": -0.602, "structure_is_from": "the Materials Project"}, {"formula": "SrIn2", "space_group": "P6_3/mmc", "share_of_atoms": 0.333, "formation_energy_eV_per_atom": -0.621, "structure_is_from": "the Materials Project"}], "energy_above_that_mixture_meV_per_atom": 51}, "structure": {"cell": {"a": 12.423, "b": 4.468, "c": 9.175, "beta": 97.14}, "sites": [["Sr", "2a", 0, 0, 0], ["Sr", "4i", 0.3348, 0, 0.3302], ["In", "4i", 0.387, 0, 0.723], ["Ga", "4i", 0.0536, 0, 0.397], ["Ga", "4i", 0.2755, 0, 0.9523]], "relaxed_in": "r²SCAN", "before_relaxation": {"source": "a calculated one from the Alexandria database", "space_group": "C2/m", "cell": {"a": 12.484, "b": 4.514, "c": 9.233, "beta": 97.75}, "sites": [["Sr", "2a", 0, 0, 0], ["Sr", "4i", 0.3353, 0, 0.3303], ["In", "4i", 0.3859, 0, 0.722], ["Ga", "4i", 0.053, 0, 0.3959], ["Ga", "4i", 0.278, 0, 0.955]]}}, "notes_on_the_results": {"notes": ["No moments survive from a start with parallel spins."]}, "run_times": {"relaxation_and_ground_state": ["The learned potential PET-MAD, first guess at the structure, which DFT may not use (9 atoms): 16 s on 4 vCPUs (Intel Xeon).", "r²SCAN single point, 2 runs (9 atoms): 9 s (128 k-points, light settings) and 23 s (50 k-points, spin-polarised) on 4 vCPUs.", "r²SCAN single point, 2 runs (9 atoms): 8 s (128 k-points, spin-polarised, light settings) and 12 s (384 k-points) on 16 vCPUs (AMD EPYC).", "r²SCAN relaxation, 2 runs (9 atoms): 11 s (162 k-points, 6 steps) and 20 s (384 k-points, 4 steps) on 16 vCPUs.", "r²SCAN single point with band energies (9 atoms, 200 k-points, bands at 252 k-points): 15 s on 16 vCPUs (AMD EPYC).", "Together these used 21 vCPU-minutes."]}}